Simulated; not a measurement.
{"formula": "Bi2O3", "space_group": "P2_1/c", "property": "sound speeds, the Debye temperature, and rough estimates of the thermal conductivity", "method": {"name": "Christoffel's equation for sound, starting from the crystal as relaxed in SCAN", "program": "VASP 6.6.1", "run_in": "SCAN", "by_quantity": ["Debye temperature, longitudinal speed of sound, transverse speed of sound: SCAN, from the elastic constants"], "in_general": "The elastic constants, from strained cells in the ground state's own method, give the speeds and the Debye temperature. Cahill's model gives the conductivity of a glass, and Slack's formula a rough one for the crystal, with no scattering calculated and the anharmonicity guessed from Poisson's ratio. In our test on 51 measured crystals, with r²SCAN's elastic constants, Slack's was typically off by a factor of 2.6, either way. The ground state's own program gives the stresses. Our own scripts fit the elastic constants to them, and apply the published formulas."}, "structure": {"cell": {"a": 5.854, "b": 8.155, "c": 7.485, "beta": 112.8}, "sites": [["Bi", "4e", 0.022, 0.1843, 0.3625], ["Bi", "4e", 0.4583, 0.5445, 0.7237], ["O", "4e", 0.232, 0.5305, 0.9893], ["O", "4e", 0.2654, 0.548, 0.3743], ["O", "4e", 0.2769, 0.1977, 0.2073]], "relaxed_in": "SCAN", "starting_structure": "a measured one from the Crystallography Open Database"}, "values": {"longitudinal_sound_speed_of_a_polycrystal_in_km/s": 3.42, "shear_sound_speed_of_a_polycrystal_in_km/s": 1.91, "Debye_mean_of_the_sound_speeds_in_km/s": 2.11, "highest_sound_speed_in_any_direction_in_km/s": 4.01, "lowest_sound_speed_in_any_direction_in_km/s": 1.57, "acoustic_impedance_of_a_polycrystal_in_MRayl": 32.2, "Debye_temperature_from_the_elastic_constants_in_K": 246, "least_lattice_thermal_conductivity_at_300_K_by_Cahill's_model_in_W/(m_K)": 0.6, "lattice_thermal_conductivity_at_300_K_by_Slack's_formula_in_W/(m_K)": 1.9}, "notes_on_the_results": {"notes": ["Sound, from the elastic constants by VASP's SCAN: in a polycrystal 3.42 km/s lengthwise and 1.91 in shear, from a bulk modulus of 64.2 GPa, a shear modulus of 34.4 GPa and a density of 9.40 g/cm³. Its acoustic impedance is 32.2 MRayl.", "The three waves' speeds in km/s are 3.67, 2.24 and 1.88 along a; 2.91, 2.29 and 1.69 along b; 3.66, 1.91 and 1.70 along c. Over all directions they range from 1.57 to 4.01.", "Debye temperature: 246 K, from a mean speed of 2.11 km/s, which is over the single crystal's directions and weights the slowest waves most.", "Cahill's model gives 0.60 W/(m K) at 300 K for the conductivity that its lattice would have as a glass, which is roughly the least that it could have.", "Slack's formula gives 1.9 W/(m K) at 300 K, for 20 atoms in the primitive cell and a Grüneisen parameter of 1.61, which is only guessed from Poisson's ratio, 0.27. No scattering of phonons was calculated."]}, "run_times": {"this_calculation": ["The learned potential PET-OMat, finite-difference Hessian to precondition DFT's relaxation, 9 runs (20 atoms): 9 to 11 s each on 4 vCPUs (AMD EPYC), summing to 93 s.", "VASP, SCAN relaxation in a fixed cell for the elastic constants, 9 runs (20 atoms, 60 k-points): from 12 min (6 steps) to 46 min (10 steps) on 16 vCPUs, summing to 4.0 h.", "Together these used 64 vCPU-hours."]}}